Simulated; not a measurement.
{"material": "amorphous SiO₂/largely crystalline HfO₂ with an oxide layer of 50% Ca and 50% Pr", "family": "dipole layers between amorphous silica and largely crystalline hafnia", "design": {"dopant": "Pr", "codopant": "Ca", "share": 50}, "added_cations_1e14_per_cm2": {"Ca": 3.63, "Pr": 3.63}, "method": "Learned potentials made this structure. NEP89 quenched the two films, and PET-MAD relaxed them, and then, with every mass set to 25 u, melted the middle of the stack at 5000 K, held it at 3200 K for 4.5 ps, cooled it to 1400 K in 9 ps and then to 100 K, and relaxed it. r²SCAN in our DFT code at 500 eV (PAW, Γ point, dipole correction) then relaxed it for up to 12 steps, towards 0.12 eV/Å. Atoms tagged 0 stayed where the potentials put them, and those tagged 2 moved as one body. The undoped stacks' and crystalline oxides' values were calculated beforehand in our DFT code, with the same PAW files. A threshold shift is the vacuum step of a blank, which is the same stack with a layer of HfO₂, less this stack's. The learned potential is poor for open 4f shells, so it melted La in place of Pr, and only the DFT relaxation tells the two apart. There Pr is trivalent, with its 4f electrons held in the core, so their levels are left out of the gap.", "check_against_measurements": "This method missed its check: for six elements, differences between mean shifts were 0.32 V off, where 0.25 was allowed and predicting no change gives 0.44. That supports a large change's direction, and not its size. The other quantities are unchecked. No measured shift was compared for Ca. No measured shift was compared for Pr.", "limits": "There is no silicon channel, gate metal or fixed charge, and the layer was put at the interface by hand. The potentials have no explicit long-range electrostatics. PET-MAD's energies favour large dipoles more than r²SCAN's do, so it probably exaggerates differences between layers. The slab's free faces can set its gap. The melt's height is fixed by an assumed volume for each oxide, which the added thickness mostly repeats.", "note": "This is one small glass. Its step scatters from glass to glass by 0.6 to 1.2 V, depending on the layer, so only the mean of many is a prediction. A state's shares are as our DFT code divides it among the atoms, and another division would give other shares.", "caution": "Some of these results are doubtful; see the notes after them.", "zero_of_the_shifts": "The blank only adds HfO₂ to HfO₂, which should shift nothing, yet its vacuum step lies 0.26 ± 0.05 V from that of the stack with no layer, for an unknown cause. So the zero of these shifts is unsure by about that much, and those from the blank were mostly more negative than the measured ones.", "threshold_shift_of_all_cells_V": {"mean": -0.807, "standard_error": 0.086, "cells": 125, "mean_from_the_stack_with_no_layer": -0.549}, "r2SCAN": {"vacuum_step_hafnia_less_silica_eV": -1.245, "slab_gap_eV": 3.82, "highest_filled_state_shares": {"O": 0.95, "Si": 0.03, "Hf": 0.0, "Ca": 0.02, "Pr": 0.0}, "lowest_empty_state_shares": {"O": 0.48, "Si": 0.0, "Hf": 0.49, "Ca": 0.0, "Pr": 0.02}, "threshold_shift_V": -0.395, "largest_force_left_eV_per_angstrom": 0.034, "dopants": {"Ca": {"effective_coordination_number": 4.03, "oxygen_bond_angstrom": 2.288, "share_of_its_oxygens_on_Si": 0.69, "share_of_its_oxygens_on_Hf": 0.38}, "Pr": {"effective_coordination_number": 5.72, "oxygen_bond_angstrom": 2.453, "share_of_its_oxygens_on_Si": 0.14, "share_of_its_oxygens_on_Hf": 0.86}}, "Si_O_Si_bridges": 44, "oxygens_on_one_Si": 8, "O_O_bonds": 0}, "HSE06_on_that_structure": {"vacuum_step_hafnia_less_silica_eV": -1.397, "slab_gap_eV": 4.832}, "structure_from_the_learned_potentials": {"cell_angstrom": [10.5, 10.5, 29.0], "elements": "O O Si O Si O Si O O O O Si O Si O O Si O O O O O O Si O O O O Si O O O Si Si Si O O Si O O Si O Si O O Si Si O O Si O Si Si O Si Si O O O O O O O O O O O Si O O Si Si O O Hf Hf O O O Hf Hf O O O O Hf Hf O Hf O Hf Hf O O O O O O O Hf Hf O O O O O O O O O Hf Hf O O O Hf Hf O O Hf O Hf O O O O Hf O Hf Hf O Hf Hf O O O O O Hf O Hf O O O O Ca O O Ca O O Pr O O O Pr O O Ca Pr Ca Pr", "tags": "000011001110110101010000001100001000010110110011101011110100011001001010111221221112122122212111212211112111122112121222212221112221122212121221111111111111111111", "positions_angstrom": [[2.664, 7.051, 7.441], [5.564, 3.476, 7.913], [6.219, 0.589, 6.942], [2.446, 10.055, 8.852], [3.937, 5.305, 10.923], [5.691, 0.096, 10.171], [6.163, 3.412, 6.412], [1.375, 8.033, 5.408], [5.826, 0.46, 12.789], [9.764, 9.005, 11.699], [0.378, 6.784, 12.166], [8.824, 4.387, 7.23], [6.75, 6.521, 10.047], [9.897, 2.417, 13.052], [7.292, 1.156, 8.055], [2.484, 4.856, 11.518], [5.41, 6.345, 5.919], [3.853, 6.675, 9.965], [6.736, 7.254, 5.609], [0.227, 0.089, 9.903], [0.376, 8.959, 7.66], [8.032, 5.595, 7.91], [9.531, 3.603, 8.47], [0.558, 3.048, 8.492], [3.46, 4.846, 8.491], [6.916, 9.828, 6.208], [7.353, 6.262, 12.719], [7.104, 2.354, 10.493], [0.179, 8.973, 6.061], [4.008, 6.889, 5.224], [3.392, 2.081, 8.513], [5.607, 4.732, 5.595], [1.573, 3.495, 11.462], [7.649, 8.38, 6.4], [3.836, 6.4, 8.368], [9.908, 4.815, 6.089], [5.872, 1.86, 5.945], [9.559, 10.465, 11.013], [5.21, 6.528, 7.517], [1.098, 8.175, 10.081], [2.064, 1.654, 13.8], [7.77, 8.082, 8.01], [6.357, 6.851, 11.599], [9.265, 6.956, 9.93], [9.162, 8.438, 5.762], [3.307, 0.58, 7.89], [7.942, 6.802, 8.986], [2.159, 0.06, 13.861], [2.261, 2.275, 12.262], [0.934, 4.253, 5.984], [5.001, 5.906, 12.01], [4.21, 3.451, 8.776], [7.031, 0.983, 9.716], [9.756, 1.107, 12.125], [1.0, 9.446, 9.06], [5.375, 9.886, 11.634], [0.987, 2.714, 5.362], [4.546, 3.845, 10.375], [1.383, 4.032, 7.513], [1.86, 5.415, 5.351], [4.829, 0.07, 7.638], [1.227, 3.084, 9.943], [8.19, 10.454, 10.228], [2.594, 0.757, 6.435], [7.766, 3.491, 6.43], [0.1, 3.677, 12.182], [0.278, 0.039, 5.555], [2.464, 6.873, 5.821], [6.217, 8.442, 11.774], [0.528, 1.597, 7.744], [10.313, 7.632, 10.963], [1.073, 1.298, 6.214], [4.777, 5.498, 17.73], [2.734, 4.49, 16.244], [6.382, 2.183, 19.342], [2.409, 8.756, 23.355], [0.938, 8.759, 21.961], [7.583, 7.019, 19.648], [8.909, 8.767, 21.754], [2.411, 1.754, 23.354], [8.381, 9.093, 19.652], [10.106, 10.29, 20.089], [7.236, 6.697, 16.907], [1.263, 0.007, 23.775], [5.671, 9.324, 16.05], [2.41, 5.252, 23.352], [10.326, 3.505, 22.239], [9.663, 5.436, 17.935], [7.663, 5.258, 23.339], [3.708, 7.005, 23.725], [5.073, 7.006, 22.249], [2.992, 1.524, 19.639], [3.707, 0.005, 23.73], [7.795, 3.566, 19.575], [9.134, 5.322, 15.258], [3.984, 6.929, 15.052], [8.91, 1.756, 21.757], [7.808, 0.664, 19.395], [0.942, 5.255, 21.956], [5.071, 0.006, 22.252], [3.882, 5.074, 19.528], [7.921, 0.742, 15.855], [4.968, 0.632, 19.612], [4.104, 0.974, 16.702], [3.655, 8.76, 21.769], [9.567, 2.429, 17.65], [10.182, 7.069, 20.155], [4.984, 3.438, 20.208], [5.719, 3.86, 15.141], [6.185, 8.757, 21.956], [5.074, 3.505, 22.248], [8.831, 5.345, 19.702], [2.212, 5.84, 18.806], [6.187, 1.754, 21.962], [10.256, 3.73, 20.143], [10.328, 7.006, 22.238], [4.6, 9.956, 17.851], [8.96, 7.01, 23.707], [6.517, 0.004, 23.774], [7.662, 8.758, 23.34], [8.913, 5.258, 21.754], [5.957, 7.127, 18.39], [1.263, 3.506, 23.776], [8.958, 0.009, 23.717], [3.659, 1.753, 21.768], [2.743, 10.191, 18.856], [9.435, 6.841, 16.437], [3.295, 2.278, 14.651], [7.665, 1.755, 23.345], [10.325, 0.009, 22.242], [3.707, 3.502, 23.724], [7.631, 9.454, 16.419], [9.588, 1.823, 19.521], [6.187, 5.258, 21.954], [6.518, 3.51, 23.77], [1.265, 7.004, 23.77], [4.916, 6.707, 20.105], [8.958, 3.508, 23.71], [2.998, 6.452, 16.646], [3.659, 5.252, 21.768], [4.253, 3.038, 16.332], [0.941, 1.757, 21.96], [6.519, 7.008, 23.768], [6.53, 9.127, 18.457], [3.281, 3.119, 18.417], [9.373, 5.437, 13.089], [8.578, 8.225, 15.224], [9.193, 8.723, 17.88], [6.346, 2.604, 12.449], [3.948, 8.014, 17.803], [6.027, 2.611, 17.498], [0.973, 3.836, 17.774], [3.875, 9.443, 11.952], [8.494, 3.002, 13.545], [0.524, 2.159, 14.222], [1.28, 8.269, 19.0], [1.124, 1.828, 19.18], [1.053, 7.194, 16.671], [4.418, 10.455, 14.494], [7.976, 2.965, 16.029], [1.998, 8.732, 12.576], [6.112, 6.207, 14.845]]}, "structure_after_r2SCAN": {"cell_angstrom": [10.5, 10.5, 29.0], "elements": "O O Si O Si O Si O O O O Si O Si O O Si O O O O O O Si O O O O Si O O O Si Si Si O O Si O O Si O Si O O Si Si O O Si O Si Si O Si Si O O O O O O O O O O O Si O O Si Si O O Hf Hf O O O Hf Hf O O O O Hf Hf O Hf O Hf Hf O O O O O O O Hf Hf O O O O O O O O O Hf Hf O O O Hf Hf O O Hf O Hf O O O O Hf O Hf Hf O Hf Hf O O O O O Hf O Hf O O O O Ca O O Ca O O Pr O O O Pr O O Ca Pr Ca Pr", "tags": "000011001110110101010000001100001000010110110011101011110100011001001010111221221112122122212111212211112111122112121222212221112221122212121221111111111111111111", "positions_angstrom": [[2.664, 7.051, 7.441], [5.564, 3.476, 7.913], [6.219, 0.589, 6.942], [2.446, 10.055, 8.852], [3.891, 5.307, 10.912], [5.618, 0.162, 10.155], [6.163, 3.412, 6.412], [1.375, 8.033, 5.408], [5.866, 0.547, 12.727], [9.684, 8.988, 11.669], [0.395, 6.81, 12.197], [8.824, 4.387, 7.23], [6.718, 6.522, 10.0], [9.805, 2.426, 12.976], [7.292, 1.156, 8.055], [2.466, 4.814, 11.533], [5.41, 6.345, 5.919], [3.812, 6.682, 9.96], [6.736, 7.254, 5.609], [0.167, 0.074, 9.871], [0.376, 8.959, 7.66], [8.032, 5.595, 7.91], [9.531, 3.603, 8.47], [0.558, 3.048, 8.492], [3.46, 4.846, 8.491], [6.916, 9.828, 6.208], [7.257, 6.326, 12.677], [7.094, 2.396, 10.427], [0.179, 8.973, 6.061], [4.008, 6.889, 5.224], [3.392, 2.081, 8.513], [5.607, 4.732, 5.595], [1.536, 3.462, 11.453], [7.649, 8.38, 6.4], [3.836, 6.4, 8.368], [9.908, 4.815, 6.089], [5.872, 1.86, 5.945], [9.505, 10.443, 10.985], [5.21, 6.528, 7.517], [1.083, 8.159, 10.054], [1.926, 1.614, 13.765], [7.77, 8.082, 8.01], [6.303, 6.904, 11.522], [9.255, 6.913, 9.98], [9.162, 8.438, 5.762], [3.307, 0.58, 7.89], [7.959, 6.802, 8.986], [2.06, 0.034, 13.916], [2.153, 2.189, 12.215], [0.934, 4.253, 5.984], [4.942, 5.965, 11.984], [4.21, 3.451, 8.776], [7.0, 0.999, 9.706], [9.678, 1.113, 12.071], [0.995, 9.447, 9.067], [5.35, 9.954, 11.628], [0.987, 2.714, 5.362], [4.542, 3.858, 10.381], [1.383, 4.032, 7.513], [1.86, 5.415, 5.351], [4.829, 0.07, 7.638], [1.245, 3.081, 9.924], [8.12, 10.444, 10.226], [2.594, 0.757, 6.435], [7.766, 3.491, 6.43], [0.05, 3.673, 12.123], [0.278, 0.039, 5.555], [2.464, 6.873, 5.821], [6.164, 8.489, 11.679], [0.528, 1.597, 7.744], [10.334, 7.654, 10.981], [1.073, 1.298, 6.214], [4.494, 5.644, 17.402], [2.472, 4.651, 15.944], [6.177, 2.308, 19.095], [2.154, 8.906, 23.048], [0.683, 8.909, 21.655], [7.328, 7.117, 19.352], [8.654, 8.917, 21.448], [2.155, 1.904, 23.048], [8.165, 9.176, 19.37], [9.891, 10.406, 19.769], [7.006, 6.67, 16.65], [1.008, 0.157, 23.469], [5.449, 9.319, 15.847], [2.154, 5.402, 23.046], [10.071, 3.655, 21.932], [9.464, 5.588, 17.674], [7.408, 5.407, 23.032], [3.452, 7.154, 23.418], [4.817, 7.156, 21.942], [2.798, 1.678, 19.316], [3.451, 0.155, 23.423], [7.573, 3.684, 19.348], [9.028, 5.351, 15.051], [3.546, 7.168, 14.659], [8.654, 1.906, 21.45], [7.599, 0.782, 19.063], [0.686, 5.404, 21.649], [4.815, 0.156, 21.945], [3.612, 5.229, 19.234], [7.568, 0.902, 15.577], [4.761, 0.727, 19.43], [3.982, 1.143, 16.644], [3.4, 8.91, 21.462], [9.328, 2.582, 17.366], [9.891, 7.259, 19.856], [4.718, 3.565, 19.896], [5.513, 4.1, 14.904], [5.93, 8.907, 21.649], [4.818, 3.655, 21.942], [8.594, 5.476, 19.412], [1.945, 6.004, 18.514], [5.932, 1.904, 21.656], [10.043, 3.873, 19.832], [10.073, 7.156, 21.931], [4.365, 10.038, 17.675], [8.705, 7.159, 23.4], [6.262, 0.154, 23.467], [7.407, 8.907, 23.034], [8.658, 5.408, 21.447], [5.728, 7.232, 18.091], [1.007, 3.656, 23.469], [8.703, 0.159, 23.411], [3.404, 1.903, 21.462], [2.511, 10.308, 18.63], [9.185, 6.94, 16.153], [3.158, 2.333, 14.55], [7.409, 1.905, 23.038], [10.069, 0.159, 21.935], [3.452, 3.652, 23.418], [7.406, 9.614, 16.165], [9.377, 1.948, 19.216], [5.932, 5.407, 21.648], [6.263, 3.66, 23.463], [1.01, 7.153, 23.464], [4.678, 6.839, 19.79], [8.702, 3.658, 23.403], [2.71, 6.611, 16.344], [3.404, 5.402, 21.462], [4.057, 3.26, 16.142], [0.686, 1.907, 21.653], [6.264, 7.158, 23.462], [6.307, 9.226, 18.215], [3.031, 3.321, 18.12], [9.267, 5.436, 12.893], [8.246, 8.299, 14.974], [8.975, 8.833, 17.579], [6.263, 2.707, 12.334], [3.649, 8.126, 17.51], [5.84, 2.862, 17.276], [0.738, 3.992, 17.525], [3.884, 9.516, 12.104], [8.402, 3.062, 13.414], [0.398, 2.15, 14.172], [0.988, 8.443, 18.634], [0.925, 1.974, 18.88], [0.794, 7.367, 16.368], [4.36, 10.633, 14.353], [7.744, 3.172, 15.789], [2.211, 8.431, 12.966], [5.819, 6.426, 14.603]]}, "notes_on_the_results": {"known_limit": "Where our DFT code holds a lanthanide's 4f shell in the core, it uses pslibrary's PAW files with an added f projector. That projector was set by agreement with VASP, so a repeat in VASP isn't wholly independent. "}, "run_times": ["melt and quench of 2 cells with the learned potential PET-MAD, 64 runs (162 atoms): 2,072 to 5,404 s each on 4 vCPUs (AMD EPYC, Intel Xeon).", "r²SCAN relaxation in our DFT code, 126 runs (162 atoms): 146 to 1,388 s each on 16 vCPUs (AMD EPYC, Intel Xeon).", "HSE06 single point in our DFT code, 4 runs (162 atoms): 453 to 1,267 s each on 16 vCPUs (AMD EPYC, Intel Xeon)."]}